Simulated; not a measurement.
{"formula": "Ni5CuZn3", "space_group": "P-62m", "property": "magnetic ground state among collinear orders", "method": {"name": "r²SCAN", "program": "dft", "known_error": "On metals of V to Ni other than oxides and halides in our tests, it told rightly whether a magnet has a net moment or is an antiferromagnet in 82 of 96, made strong magnets' net moments 14% too large on average, and gave moments to 13 of 22 that have no magnetic order. Its competing phases and elements may have used any of our builds. Put on one zero, their energies agreed within 0.13 meV per atom in nine of ten, but about one magnetic run in fifty ended in another state."}, "notes": ["The moments are spins alone, and a site's is that within a sphere whose radius is about 0.4 of its atom's shortest bond.", "A label such as Ni1 counts that element's sites, in the structure's order.", "Moments that are too large can reverse the polarisation's sign, as they do in iron.", "In our tests r²SCAN made most magnetic metals' net moments too large, a few by over half. A weak moment can be several times too large, and even a large one may not be real."], "caution": "Some of these results are doubtful; see the notes after them.", "structure": {"cell": {"a": 6.853, "c": 2.526}, "sites": [["Ni", "2c", "1/3", "2/3", 0], ["Ni", "3f", 0.3074, 0, 0], ["Cu", "1b", 0, 0, 0.5], ["Zn", "3g", 0.6363, 0, 0.5]], "relaxed_in": "r²SCAN", "starting_structure": "a calculated one from the Alexandria database"}, "values": {"magnetic_order": "ferromagnetic", "kind_of_order_is_decided_in_this_method": false, "net_moment_μB_per_formula_unit": 1.01, "magnetisation_T": 0.11, "site_moments_μB": {"Ni1": 0.26, "Ni2": 0.21}, "spin_polarisation_at_fermi_level_percent": -35, "list_of_orders": [{"order": "parallel spins", "energy_meV_per_magnetic_atom": 0}, {"order": "no moments", "energy_meV_per_magnetic_atom": 2.7}]}, "ground_state": {"method": "r²SCAN", "program": "dft", "energy_above_hull_meV_per_atom": 91}, "notes_on_the_results": {"notes": ["By their coarse meshes of k-points, the list's energies can be several meV off.", "The polarisation is averaged over about 0.1 eV, and is negative since it favours the minority spin.", "The magnetic order is undecided, since the lowest states are too close to rank with confidence. One of them has no moments, and the values are for another. DFT often gives a metal weak moments that the real one lacks, so this one's may not be real.", "This is the lowest state found from seven collinear starts. The list's distances and energies, per Ni, are from rougher runs with fewer k-points, on the structure relaxed from parallel spins. With the full k-points, and relaxed only where that promised a gain, the best other state lies 3.7 meV per Ni higher."]}}